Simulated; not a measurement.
{"formula": "Ca4GeS5", "space_group": "I4", "property": "Raman spectrum", "method": {"name": "harmonic modes at Γ, from force constants, Born charges and Raman tensors by perturbation theory in r²SCAN, with Placzek's formula for a powder's areas at 532 nm and 300 K, off resonance", "program": "The DFT code, with our own scripts for the modes, their symmetries and their areas", "known_error": "In our tests on 40 insulators, half of 110 measured Raman lines were met within 1.4%, and nine in ten within 7%; the line of largest area was the one that is measured strongest in 8 of 10 crystals (whose spectra we took from memory), and no efficiency was set against a measured one."}, "notes": ["Strongest means of largest area. Widths aren't calculated, and a narrow line may stand taller.", "Only a few kinds of bond are examined in naming a mode's motion, so it may also stretch others.", "Stability away from Γ wasn't calculated.", "The remaining notes are on the crystal's structure and ground state.", "The gap in r²SCAN is typically 20 to 30% too narrow, by our tests."], "caution": "Some of these results are doubtful; see the notes after them.", "values": {"lines_allowed_by_symmetry": 20, "strongest_line_cm-1": 257, "strongest_line_percent_of_area": 28, "strongest_line_efficiency_1e-9_per_cm_per_sr": 1200, "total_efficiency_1e-9_per_cm_per_sr": 4500, "lines": [{"frequency_cm-1": 48, "symmetry": "E", "area_percent_of_strongest": null, "kinetic_energy_and_motion": "Ge 67%, S 26%; stretches Ge–S antisymmetrically"}, {"frequency_cm-1": 109, "symmetry": "A", "area_percent_of_strongest": 19, "kinetic_energy_and_motion": "Ge 50%, S 30%, Ca 20%; bends GeS₅ groups"}, {"frequency_cm-1": 142, "symmetry": "B", "area_percent_of_strongest": "<1", "kinetic_energy_and_motion": "Ca 68%, S 32%"}, {"frequency_cm-1": 143, "symmetry": "E", "area_percent_of_strongest": 2, "kinetic_energy_and_motion": "Ca 64%, S 36%"}, {"frequency_cm-1": 161, "symmetry": "A", "area_percent_of_strongest": 26, "kinetic_energy_and_motion": "Ca 73%, S 27%"}, {"frequency_cm-1": 164, "symmetry": "B", "area_percent_of_strongest": "<1", "kinetic_energy_and_motion": "Ca 88%"}, {"frequency_cm-1": 176, "symmetry": "E", "area_percent_of_strongest": 8, "kinetic_energy_and_motion": "S 63%, Ca 27%"}, {"frequency_cm-1": 183, "symmetry": "A", "area_percent_of_strongest": 32, "kinetic_energy_and_motion": "S 51%, Ca 48%"}, {"frequency_cm-1": 188, "symmetry": "E", "area_percent_of_strongest": 4, "kinetic_energy_and_motion": "Ca 73%, S 24%"}, {"frequency_cm-1": 189, "symmetry": "B", "area_percent_of_strongest": 1, "kinetic_energy_and_motion": "S 76%, Ca 24%; stretches Ge–S antisymmetrically"}, {"frequency_cm-1": 223, "symmetry": "A", "area_percent_of_strongest": 42, "kinetic_energy_and_motion": "Ca 47%, S 47%"}, {"frequency_cm-1": 226, "symmetry": "B", "area_percent_of_strongest": 10, "kinetic_energy_and_motion": "Ca 75%, S 25%"}, {"frequency_cm-1": 235, "symmetry": "A", "area_percent_of_strongest": 8, "kinetic_energy_and_motion": "S 60%, Ca 40%"}, {"frequency_cm-1": 236, "symmetry": "E", "area_percent_of_strongest": 8, "kinetic_energy_and_motion": "S 62%, Ca 37%"}, {"frequency_cm-1": 241, "symmetry": "A", "area_percent_of_strongest": 68, "kinetic_energy_and_motion": "S 74%, Ca 18%"}, {"frequency_cm-1": 244, "symmetry": "E", "area_percent_of_strongest": 12, "kinetic_energy_and_motion": "S 70%, Ca 30%"}, {"frequency_cm-1": 247, "symmetry": "B", "area_percent_of_strongest": "<1", "kinetic_energy_and_motion": "S 68%, Ca 32%; bends GeS₅ groups"}, {"frequency_cm-1": 254, "symmetry": "E", "area_percent_of_strongest": 14, "kinetic_energy_and_motion": "S 78%, Ca 21%; bends GeS₅ groups"}, {"frequency_cm-1": 257, "symmetry": "A", "area_percent_of_strongest": 100, "kinetic_energy_and_motion": "S 71%, Ge 15%; stretches Ge–S"}, {"frequency_cm-1": 258, "symmetry": "B", "area_percent_of_strongest": 7, "kinetic_energy_and_motion": "S 88%; bends GeS₅ groups"}], "optical_modes_by_where_symmetry_allows_them": {"Raman": "6B", "Raman and infrared": "7A + 7E"}, "mean_electronic_permittivity": 5.67}, "structure": {"cell": {"a": 8.962, "c": 5.683}, "sites": [["Ca", "8c", 0.1016, 0.3004, 0], ["Ge", "2a", 0, 0, 0.4717], ["S", "2a", 0, 0, 0.0505], ["S", "8c", 0.0996, 0.2984, 0.4984]], "relaxed_in": "r²SCAN", "starting_structure": "a calculated one from the Alexandria database"}, "ground_state": {"method": "r²SCAN", "program": "dft", "energy_above_hull_meV_per_atom": 54, "magnetic_order": "none"}, "notes_on_the_results": {"notes": ["Its lines under 50 cm⁻¹ aren't counted among the strongest, in the shares or in the efficiencies. They lie close to the laser's own line, and their areas go nearly as the inverse square of an unsure frequency. As calculated, and in percent of the strongest line above 50 cm⁻¹, the area is 23 at 48 cm⁻¹.", "The line at 241 cm⁻¹ is 68% as strong as the strongest, so the calculation's error could make them change places.", "In the vibration at 257 cm⁻¹, with the largest move of an atom taken as 0.1 Å, the first-order changes of length include +0.04 to +0.15 Å for Ge–S (2.39 to 2.82 Å long, and changing most at 2.39) and −0.06 to +0.06 Å for Ca–S (2.82 to 2.86 Å long, and changing most at 2.86).", "For the three strongest lines above 50 cm⁻¹, the sites with at least 15% of the kinetic energy are: S2 (39%), S1 (32%) and Ge (15%) in the A line at 257 cm⁻¹; S2 (51%), S1 (22%) and Ca (18%) in the A line at 241 cm⁻¹; Ca (47%) and S2 (42%) in the A line at 223 cm⁻¹. An element's sites are numbered in the structure's order.", "With a least direct gap of only 2.95 eV in r²SCAN, the Raman strengths are rough, and in our test a gap of 1.2 eV gave ZnO the wrong strongest line. They grow fast as a gap narrows, so any error in the gap shows in them, and a laser of 2.33 eV that is near the real gap, or above it, gives other strengths, by resonance.", "Polar modes are given at their transverse frequencies, with only the Raman area that is scattered within about 15 cm⁻¹ of those. Their longitudinal and oblique waves scatter at other frequencies, up to 342 cm⁻¹, and are left out of the lines, the total and the shares."]}, "run_times": {"this_property": ["r²SCAN DFPT Γ-point phonons, permittivity and Born charges with their ground state (10 atoms, 81 k-points, 324-point k-mesh for the density and further k-points of its own for the field's response): 57 s on 16 vCPUs (Intel Xeon).", "r²SCAN DFPT Γ-point phonons with their ground state (10 atoms, 256 k-points): 59 s on 16 vCPUs (AMD EPYC).", "r²SCAN DFPT Raman tensors and χ⁽²⁾ with their ground state (10 atoms, 4×4×4 k-mesh, 7×7×7 k-mesh for the density and further k-points of its own for the field's response): 4.6 min on 16 vCPUs (Intel Xeon).", "Together these used 1.7 vCPU-hours."]}}